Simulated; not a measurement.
{"formula": "CaTcO3", "space_group": "Pnma", "property": "band gap and magnetic moments under pressure", "method": {"name": "r²SCAN, from cells of slightly less and more volume with the shape and atoms relaxed, at 0 K", "program": "dft", "known_error": "In our tests of r²SCAN on nine mostly stiff crystals without moments, the gap's dE/d ln V was on average 1.0 eV from the measured one and its dE/dP 7 meV per GPa, though a soft crystal's error per GPa can be many times that, and those tests say nothing of a magnet's slopes."}, "notes": ["The remaining notes are on the crystal's structure and ground state.", "r²SCAN can choose the wrong magnetic order, or give one to a crystal that really has none."], "caution": "Some of these results are doubtful; see the notes after them.", "values": {"gap_slope_with_pressure_meV_per_GPa": -0.1, "gap_slope_with_log_volume_eV": 0.01, "least_direct_gap_slope_with_log_volume_eV": 0.17, "log_moment_slope_with_log_volume": 0.45, "hydrostatic_bulk_modulus_GPa": 190}, "structure": {"cell": {"a": 5.559, "b": 7.723, "c": 5.397}, "sites": [["Ca", "4c", 0.0539, 0.25, 0.4869], ["Tc", "4a", 0, 0, 0], ["O", "4c", 0.4728, 0.25, 0.5925], ["O", "8d", 0.2041, 0.5476, 0.7007]], "relaxed_in": "r²SCAN", "starting_structure": "a measured one from the Crystallography Open Database"}, "ground_state": {"method": "r²SCAN", "program": "dft", "energy_above_hull_meV_per_atom": 0, "band_gap_eV": 1.36, "magnetic_order": "antiferromagnetic"}, "notes_on_the_results": {"notes": ["With 2% less and more volume (steps of 0.02 in ln V), and the shape and atoms relaxed, in the same magnetic order, the pressure changes by +3.96 and −3.64 GPa, which is a bulk modulus of 190 GPa. Each 1% of volume changes a by 0.28%, b by 0.34% and c by 0.37%.", "The r²SCAN gap changes by −1 meV when squeezed and by −1 meV when stretched, so dE/d ln V is 0.01 eV and dE/dP is −0.1 meV per GPa. The two sides differ, so that slope is rough.", "The least direct gap changes by −4 meV when squeezed and by +2 meV when stretched, so its dE/d ln V is 0.17 eV and its dE/dP is −0.9 meV per GPa.", "The integral of the spin density's size, which is 0.48 μB per atom, changes by −0.91% when squeezed and by +0.88% when stretched, so d ln m/d ln V is 0.45.", "A slope of under 1 eV in the volume is within the method's error, so even its sign is unsure.", "The remaining notes are on the crystal's structure and ground state.", "Without a U, the gap in r²SCAN of a compound with moments on an open d shell can be several times too narrow."]}, "run_times": {"this_property": ["r²SCAN relaxation in a fixed cell, 6 runs (20 atoms, 180 k-points, spin-polarised): from 22 s (1 step) to 44 s (4 steps) on 16 vCPUs (AMD EPYC), summing to 3.3 min.", "r²SCAN single point with band energies, 3 runs (20 atoms, 180 k-points, spin-polarised): from 22 s (bands at 51 k-points) to 43 s (bands at 79 k-points) on 16 vCPUs (AMD EPYC), summing to 90 s.", "Together these used 77 vCPU-minutes."]}}